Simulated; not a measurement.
{"formula": "RbCu2(CN)3·H2O", "space_group": "P2_1/c", "property": "electric field gradients and quadrupole couplings", "method": {"name": "r²SCAN+rVV10", "program": "dft", "known_error": "In our tests on 74 crystals, 83 quadrupole couplings of various elements lay typically 10% from the measured ones, and within 25% four times in five, though small ones can be far off."}, "notes": ["The gradients are for atoms at rest. Vzz is the tensor's principal value of largest size. A coupling is the size of eQVzz/h, for the isotope's tabulated quadrupole moment Q (Stone, IAEA, INDC(NDS)-0833, 2021). A site's number counts its element's sites in the structure's order.", "Our tests had no ²H, and no ¹⁴N in a molecule. Where water or a CH₃, NH₃ or NH₄ group turns, a measured coupling is an average, and can be far smaller.", "The remaining notes are on the crystal's structure and ground state.", "r²SCAN+rVV10 puts Cu's and Ag's filled d levels too high, so such a compound's gap is typically 0.6 to 1.1 eV too narrow, and can close."], "caution": "Some of these results are doubtful; see the notes after them.", "structure": {"cell": {"a": 12.065, "b": 8.374, "c": 6.96, "beta": 94.16}, "sites": [["Rb", "4e", 0.1981, 0.053, 0.1266], ["Cu", "4e", 0.056, 0.6052, 0.1028], ["Cu", "4e", 0.4043, 0.7282, 0.3293], ["C", "4e", 0.0334, 0.0912, 0.7178], ["C", "4e", 0.278, 0.7143, 0.953], ["C", "4e", 0.4662, 0.5317, 0.2715], ["O", "4e", 0.3291, 0.2175, 0.4306], ["N", "4e", 0.0196, 0.206, 0.8098], ["N", "4e", 0.1939, 0.6753, 0.0121], ["N", "4e", 0.4915, 0.5893, 0.7641], ["H", "4e", 0.3687, 0.1373, 0.5086], ["H", "4e", 0.3881, 0.2248, 0.8729]], "relaxed_in": "r²SCAN+rVV10", "starting_structure": "a measured one from the Crystallography Open Database"}, "values": {"sites": {"Rb": {"Vzz_1e21_V_per_m2": 2.81, "asymmetry": 0.81, "isotope": "87Rb", "quadrupole_coupling_size_MHz": 9.08, "highest_NQR_line_MHz": 5.01}, "Cu1": {"Vzz_1e21_V_per_m2": 11.5, "asymmetry": 0.2, "Vzz_axis": "at 78° to its shortest bond (to C)", "isotope": "63Cu", "quadrupole_coupling_size_MHz": 61.1, "highest_NQR_line_MHz": 30.8}, "Cu2": {"Vzz_1e21_V_per_m2": 15.7, "asymmetry": 0.43, "Vzz_axis": "at 87° to its shortest bond (to C)", "isotope": "63Cu", "quadrupole_coupling_size_MHz": 83.6, "highest_NQR_line_MHz": 43.1}, "C1": {"Vzz_1e21_V_per_m2": -5.98, "asymmetry": 0.05}, "C2": {"Vzz_1e21_V_per_m2": -6.23, "asymmetry": 0.04}, "C3": {"Vzz_1e21_V_per_m2": -6.5, "asymmetry": 0.08}, "O": {"Vzz_1e21_V_per_m2": -15.2, "asymmetry": 0.78, "isotope": "17O", "quadrupole_coupling_size_MHz": 9.39, "highest_NQR_line_MHz": 2.58}, "N1": {"Vzz_1e21_V_per_m2": -5.94, "asymmetry": 0.16, "isotope": "14N", "quadrupole_coupling_size_MHz": 2.94, "highest_NQR_line_MHz": 2.32}, "N2": {"Vzz_1e21_V_per_m2": -5.77, "asymmetry": 0.16, "isotope": "14N", "quadrupole_coupling_size_MHz": 2.85, "highest_NQR_line_MHz": 2.25}, "N3": {"Vzz_1e21_V_per_m2": -5.62, "asymmetry": 0.16, "isotope": "14N", "quadrupole_coupling_size_MHz": 2.78, "highest_NQR_line_MHz": 2.2}, "H1": {"Vzz_1e21_V_per_m2": 4.14, "asymmetry": 0.12, "isotope": "2H", "quadrupole_coupling_size_MHz": 0.286, "highest_NQR_line_MHz": 0.223}, "H2": {"Vzz_1e21_V_per_m2": 3.97, "asymmetry": 0.13, "isotope": "2H", "quadrupole_coupling_size_MHz": 0.275, "highest_NQR_line_MHz": 0.215}}}, "ground_state": {"method": "r²SCAN+rVV10", "program": "dft", "energy_above_hull_meV_per_atom": 213, "magnetic_order": "none"}, "notes_on_the_results": {"notes": ["By Löwdin's projections, Cu1's d orbitals hold 9.63 electrons, and dxy + dx²−y² − (dxz + dyz)/2 − dz² is −0.06, with z along the axis of Vzz; Cu2's d orbitals hold 9.62 electrons, and dxy + dx²−y² − (dxz + dyz)/2 − dz² is −0.12, with z along the axis of Vzz. These counts move charge from anions to cations, so they compare only between sites with like neighbours, and to about 0.03 electron. A positive imbalance makes Vzz more positive, but uneven p orbitals, which aren't counted, often outweigh it.", "Where the asymmetry is near 1, Vzz's sign and axis say little.", "The remaining notes are on the crystal's structure and ground state.", "Its volume ends 7% smaller and its cell's c ends 7% shorter than in the measured structure from which it began."]}, "run_times": {"this_property": ["r²SCAN+rVV10 single point with electric field gradients (48 atoms, 75 k-points): 20 s on 16 vCPUs (AMD EPYC).", "r²SCAN+rVV10 single point (48 atoms, 75 k-points): 90 s on 16 vCPUs (Intel Xeon).", "Together these used 29 vCPU-minutes."]}}